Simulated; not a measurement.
{"formula": "Rb3NpPu2Se6", "space_group": "C2/m", "property": "Bader charges", "method": {"name": "r²SCAN+rVV10, with Bader's analysis of the density", "program": "our DFT code", "known_error": "In our tests on over 100 crystals, our DFT code's and VASP's mean charges of an element differed by 0.01 e in the median, and by about 0.3 e at most, in perchlorates, where our DFT code's match a calculation with all the electrons."}, "notes": ["A Bader charge is not an oxidation state: in a salt it's usually smaller, and in an alloy it also counts how the atoms share the space.", "Our own script averages the atoms' charges, and gives any maximum of the density on a bond between two like atoms of a non-metal or metalloid to those atoms.", "The values leave out spin–orbit coupling.", "The remaining notes are on the crystal's structure and ground state.", "A partly filled 5f shell has several states in r²SCAN, and a calculation can end in one that is up to 0.1 eV per atom above the lowest, with another gap and another ranking of the magnetic orders.", "The ground state's moments on neptunium and plutonium are the spins alone, without the orbital moments that spin–orbit coupling brings. The real moments on neptunium and plutonium, and their order, may be quite different, or they may vanish.", "r²SCAN puts the filled 5f levels of neptunium and plutonium too high and the empty ones too low, so the real gap may be much wider than r²SCAN's.", "r²SCAN+rVV10 can choose the wrong magnetic order, or give one to a crystal that really has none."], "caution": "The crystal's structure or ground state is in some doubt; see the notes after the results.", "values": {"mean_charges_e": {"Rb": 0.79, "Np": 1.81, "Pu": 1.74, "Se": -1.27}, "mean_basin_volumes_Å3": {"Rb": 28.7, "Np": 22.4, "Pu": 22.1, "Se": 38.2}}, "structure": {"cell": {"a": 7.465, "b": 13.029, "c": 8.247, "beta": 107.68}, "sites": [["Rb", "2a", 0, 0, 0], ["Rb", "4g", 0, 0.3331, 0], ["Np", "2d", 0, 0.5, 0.5], ["Pu", "4h", 0, 0.1666, 0.5], ["Se", "4i", 0.2319, 0, 0.7001], ["Se", "8j", 0.2337, 0.3336, 0.6999]], "relaxed_in": "r²SCAN+rVV10", "starting_structure": "a calculated one from the Alexandria database"}, "ground_state": {"method": "r²SCAN+rVV10", "program": "our DFT code", "energy_above_hull_meV_per_atom": 0, "magnetic_order": "ferromagnetic", "kind_of_order_is_decided_in_this_method": false}, "notes_on_the_results": {"notes": ["The remaining notes are on the crystal's structure and ground state.", "The magnetic order is undecided, since the states that were compared may fill their orbitals differently."]}, "run_times": {"this_property": ["Our DFT code, r²SCAN+rVV10 single point with Bader charges (12 atoms, 96 k-points, spin-polarised): 17 min on 16 vCPUs (AMD EPYC)."]}}